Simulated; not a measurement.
{"formula": "SrIr2Zn2B", "space_group": "P4/mmm", "property": "Mössbauer parameters", "of": {"nucleus": "193Ir"}, "method": {"name": "r²SCAN", "program": "dft", "known_error": "These runs use's own PAW data, which differ from the ground state's."}, "notes": ["Spin–orbit coupling is left out, which can move the gradients at and beside Ir. In our tests it moved some heavy elements' by next to nothing, and Bi's in Bi₂Se₃ by over half."], "structure": {"cell": {"a": 4.147, "c": 5.783}, "sites": [["Sr", "1a", 0, 0, 0], ["Ir", "2e", 0, 0.5, 0.5], ["Zn", "2h", 0.5, 0.5, 0.2235], ["B", "1b", 0, 0, 0.5]], "relaxed_in": "r²SCAN", "starting_structure": "a calculated one from the Alexandria database"}, "values": {"sites": {"Ir": {"isomer_shift_mm_per_s": -0.16, "quadrupole_splitting_mm_per_s": -3.83, "Vzz_1e21_V_per_m2": -23.8, "asymmetry": 0.51, "Vzz_axis": "at right angles to c (towards a neighbouring B)"}}}, "ground_state": {"method": "r²SCAN", "program": "dft", "energy_above_hull_meV_per_atom": 10, "magnetic_order": "none"}, "notes_on_the_results": {"notes": ["The parameters are for atoms at rest. Velocities are for the γ ray of 73 keV. The splitting has the sign of eQVzz, for the ground level's tabulated quadrupole moment Q of +751 mb (Stone, IAEA, INDC(NDS)-0833, 2021).", "By Löwdin's projections in the DFT code, Ir's d orbitals hold 8.13 electrons, and dxy + dx²−y² − (dxz + dyz)/2 − dz² is +0.47, with z along the axis of Vzz. These counts move charge from anions to cations, so they compare only between sites with like neighbours, and to about 0.03 electron. A positive imbalance makes Vzz more positive, but uneven p orbitals, which aren't counted, often outweigh it.", "The isomer shift is against Ir metal, from the density at the nucleus by a straight line that is fitted to the measured shifts of 7 sites. So few sites make the known error itself unsure, and five of them are complex ions, which we calculated in salts of our own choice."]}, "run_times": {"this_property": ["r²SCAN single point with electric field gradients (6 atoms, 3,920 k-points): 37 s on 4 vCPUs (Intel Xeon).", "r²SCAN single point with electric field gradients on a coarser k-mesh as a check (6 atoms, 1,936 k-points): 18 s on 4 vCPUs (Intel Xeon).", "r²SCAN single point (6 atoms, 864 k-points): 17 s on 4 vCPUs (AMD EPYC).", "Together these used 4.8 vCPU-minutes."]}}